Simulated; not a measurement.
{"formula": "BaGe2P2", "space_group": "P4_2mc", "property": "Pockels effect", "method": {"name": "r²SCAN perturbation theory for χ⁽²⁾, the Raman tensors, the Born charges and the vibrations at Γ, in a clamped cell at 0 K and at low optical frequency", "program": "The DFT code, with our own scripts for combining those by Veithen, Gonze and Ghosez's formula", "known_error": "In our tests on three crystals whose gaps in r²SCAN are under 1.5 eV, CdSe's r was 0.9 times the measured one, GaAs's 1.4 times, and CuCl's had the wrong sign."}, "notes": ["r is in Voigt's notation, with x, y and z along a, b and c. Symmetry gives the entries that aren't listed, and all change sign in the inverted crystal.", "Each largest value is over all polarisations of the light and directions of the field. The field's sense, which isn't given, is the one that makes r positive, and its parts' signs follow that.", "A field E changes the refractive index n by −n³rE/2."], "structure": {"cell": {"a": 7.66, "c": 8.54}, "sites": [["Ba", "2a", 0, 0, 0], ["Ba", "2c", 0, 0.5, 0.0287], ["Ge", "4e", 0.1666, 0.5, 0.6174], ["Ge", "4e", 0.3321, 0.5, 0.369], ["P", "8f", 0.2349, 0.2503, 0.7588]], "relaxed_in": "r²SCAN", "starting_structure": "a measured one from the Crystallography Open Database"}, "values": {"largest_r_pm_per_V": 3.46, "largest_n3r_pm_per_V": 114, "largest_n3r_over_the_permittivity_along_the_field_pm_per_V": 6.71, "of_the_largest_r": {"light_polarised": "along c", "field": "along c", "electrons_part_pm_per_V": 3.02, "ions_part_pm_per_V": 0.44, "clamped_permittivity_along_the_field": 16.9, "vibrations_that_give_most": [{"frequency_cm-1": 177, "part_pm_per_V": 0.99, "kinetic_energy": "54% on P and 42% on Ge"}, {"frequency_cm-1": 80, "part_pm_per_V": -0.29, "kinetic_energy": "56% on Ba and 39% on Ge"}]}, "r_pm_per_V": {"r33": -3.46, "r51": -0.77, "r13": -0.35}, "electrons_parts_pm_per_V": {"r33": -3.02, "r51": -0.58, "r13": -0.54}, "ions_parts_pm_per_V": {"r33": -0.44, "r51": -0.19, "r13": 0.19}, "refractive_indices_for_light_polarised": {"across c": 3.339, "along c": 3.202}}, "ground_state": {"method": "r²SCAN", "program": "dft", "energy_above_hull_meV_per_atom": 0, "magnetic_order": "none"}, "notes_on_the_results": {"notes": ["The electrons' response keeps r²SCAN's own gap, which is about 0.9 eV on its k-mesh, though a mesh can miss the band edges. The cell is clamped, as above its acoustic resonances, so the part that a piezoelectric strain adds is left out.", "The product n³r is largest for about the same light and field as r.", "The ratio of n³r to the clamped permittivity along the field is largest for about the same light and field as r.", "The remaining notes are on the crystal's structure and ground state.", "At its size, the gap in r²SCAN is typically 20 to 40% too narrow, by our tests, and can be under half the real one."]}, "run_times": {"this_property": ["r²SCAN DFPT Raman tensors and χ⁽²⁾ with their ground state (20 atoms, 3×3×3 k-mesh, 7×7×7 k-mesh for the density and further k-points of its own for the field's response): 9.0 min on 16 vCPUs (AMD EPYC).", "r²SCAN DFPT Γ-point phonons, permittivity and Born charges with their ground state (20 atoms, 48 k-points, 192-point k-mesh for the density and further k-points of its own for the field's response): 12 min on 4 vCPUs (Intel Xeon 6975P-C).", "Together these used 3.2 vCPU-hours."]}}